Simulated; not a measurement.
{"formula": "SrGeO3", "space_group": "P-1", "property": "point defect", "of": {"defect": "Cl on O's site", "site": ["O", "2i", 0.42, 0.0971, 0.8444]}, "method": {"name": "DD-RSH-CAM supercell at one k-point, with the atoms held where r²SCAN left them after a search in PBEsol, and corrected for its size", "program": "VASP 6.6.1, with our DFT code for the band gap and the permittivities, and pydefect 0.10.1 for the correction", "known_error": "Seventeen donors' levels were 0.19 eV from measured ones on average, but the six deeper than 0.1 eV were 0.4 off and the worst 1.7."}, "notes": ["Charges from +1 to −1 were calculated, in a supercell of 120 atoms whose images lie 11.7 Å apart. There, at one mean-value k-point, away from Γ, VASP relaxed 13 defect structures with PBEsol, and then, with r²SCAN, the best at each charge that the defect held. A relaxation stops, often at its first step in the second functional, once it is predicted to gain under 4 meV more in the first or 8 meV in the second, and that gain is counted. One that runs out of steps may have up to 50 meV left. The size correction (after Kumagai and Oba) uses a static permittivity of 8.2 to 10.4 by axis. Of three sites it is on the one that is lowest at a charge of +1, by 0.14 and 0.87 eV in PBEsol. Its other charges were started only there, and on another site its levels may differ. Of the 18 sites that O has, only three were calculated.", "In our tests on nine oxides of Zn, Cd or main-group metals, DD-RSH-CAM's gap was always wider than the measured one, by 0.7 eV on average. So this gap may be too wide, and levels may lie nearer one edge or both than is given.", "The remaining notes are on the crystal's structure and ground state.", "The gap in r²SCAN is typically 20 to 30% too narrow, by our tests."], "caution": "Some of these results are doubtful; see the notes after them.", "values": {"host_band_gap_eV": 7.44, "stable_charges": [1, -1], "transition_levels": [{"charges": "+1/-1", "above_valence_band_eV": 5.61, "below_conduction_band_eV": 1.83}]}, "structure": {"cell": {"a": 8.664, "b": 9.956, "c": 11.178, "alpha": 73.93, "beta": 89.95, "gamma": 77.87}, "sites": [["Sr", "2i", 0.0681, 0.1484, 0.1562], ["Sr", "2i", 0.1011, 0.1488, 0.5155], ["Sr", "2i", 0.2483, 0.4979, 0.0105], ["Sr", "2i", 0.2486, 0.5023, 0.5087], ["Sr", "2i", 0.4153, 0.8501, 0.3371], ["Sr", "2i", 0.4237, 0.8425, 0.9858], ["Ge", "2i", 0.0032, 0.4952, 0.7507], ["Ge", "2i", 0.1056, 0.7909, 0.2165], ["Ge", "2i", 0.2406, 0.2034, 0.861], ["Ge", "2i", 0.2546, 0.7949, 0.7108], ["Ge", "2i", 0.4, 0.2037, 0.359], ["Ge", "2i", 0.4972, 0.5068, 0.7487], ["O", "2i", 0.0037, 0.5866, 0.86], ["O", "2i", 0.0426, 0.4141, 0.4035], ["O", "2i", 0.0774, 0.8963, 0.635], ["O", "2i", 0.0903, 0.1094, 0.8434], ["O", "2i", 0.1234, 0.6265, 0.178], ["O", "2i", 0.1308, 0.7631, 0.3757], ["O", "2i", 0.1849, 0.3684, 0.7403], ["O", "2i", 0.2308, 0.8965, 0.1409], ["O", "2i", 0.2436, 0.76, 0.8708], ["O", "2i", 0.2507, 0.2393, 0.0035], ["O", "2i", 0.2732, 0.1024, 0.3294], ["O", "2i", 0.3148, 0.6288, 0.6745], ["O", "2i", 0.3675, 0.2398, 0.5009], ["O", "2i", 0.3836, 0.3672, 0.2382], ["O", "2i", 0.4015, 0.8937, 0.6467], ["O", "2i", 0.42, 0.0971, 0.8444], ["O", "2i", 0.4539, 0.5865, 0.3588], ["O", "2i", 0.4949, 0.4154, 0.903]], "relaxed_in": "r²SCAN", "starting_structure": "a measured one from the Crystallography Open Database"}, "ground_state": {"method": "r²SCAN", "program": "our DFT code", "energy_above_hull_meV_per_atom": 0, "magnetic_order": "none"}, "notes_on_the_results": {"notes": ["VASP then ran DD-RSH-CAM on three of the defect's structures and on the perfect cell, with the atoms held. Those are the states that were stable in r²SCAN or might become so, and the hybrid hasn't tested any other charge. The valence-band top is the perfect cell's highest level, moved by r²SCAN's step from its k-point to the true top, and the gap of 7.4 eV is DD-RSH-CAM's by our DFT code. DD-RSH-CAM's share of exact exchange falls from 100% at short range to 33% at long range, which is the inverse of the crystal's electronic permittivity, and is half way between at 0.4 Å.", "As the Fermi level rises through the gap, the defect's charge goes from +1 to −1. (+1/−1) lies 5.61 eV above the valence-band top and 1.83 eV below the conduction-band bottom. It takes more than one electron at once (negative U), and there the charge 0 lies 0.58 eV higher.", "Counting from the valence-band top, the study from r²SCAN's energies, in HSE06's gap of 5.2 eV, has (+1/−1) at 3.86 eV. That puts (+1/−1) 1.38 eV below HSE06's conduction-band bottom.", "At a charge of +1, it has 1 Ge at 2.21 Å and 3 Sr at 2.91 to 3.08 Å, where O had 1 Ge at 1.73 Å and 3 Sr at 2.48 to 2.60 Å, and lies 0.5 Å off the site, and one Sr atom has moved 0.7 Å away from the defect's site. At a charge of −1, it has 3 Sr at 2.66 to 2.98 Å, 5 O at 2.78 to 3.18 Å and 1 Ge at 3.00 Å, where O had 1 Ge at 1.73 Å, 3 Sr at 2.48 to 2.60 Å and 1 O at 3.05 Å (of which 1 Sr is now 3.42 Å away and 1 Ge is now 3.42 Å away), and lies 2.0 Å off the site, and one O atom has moved 0.8 Å away from the defect's site.", "At a charge of −1, DD-RSH-CAM leaves a force of 1.2 eV/Å, net of any in the perfect cell, on an atom, so that state might gain up to some tenths of an eV by relaxing.", "At a charge of −1 it has moved so far that it is really an interstitial beside a vacancy. Only the nearest neighbours are listed, so longer bonds may be left out."]}, "run_times": {"this_property": ["Our DFT code, r²SCAN DFPT permittivity and Born charges with their ground state (60 atoms, 12 k-points, further k-points of its own for the field's response): 2.1 min on 16 vCPUs (Intel Xeon).", "Our DFT code, RPA@r²SCAN dielectric matrix at one q-point with its ground state (60 atoms, 1 k-point, 3,772 empty bands, 100 eV screening cutoff): 3.3 min on 16 vCPUs (AMD EPYC).", "Our DFT code, DD-RSH-CAM single point (60 atoms, 8 k-points): 8.8 min on 32 vCPUs (Intel Xeon).", "Our DFT code, DD-RSH-CAM's screened stand-in single point with band energies (60 atoms, 8 k-points, bands at 1 k-point): 11 min on 32 vCPUs (Intel Xeon).", "Our DFT code, r²SCAN single point (60 atoms, 12 k-points): 23 s on 4 vCPUs (Intel Xeon 6975P-C).", "Our DFT code, HSE06 single point with band energies (60 atoms, 8 k-points, bands at 1 k-point): 7.6 min on 32 vCPUs (Intel Xeon).", "Our DFT code, r²SCAN single point with band energies (60 atoms, 24 k-points, bands at 4 k-points): 90 s on 4 vCPUs (Intel Xeon 6975P-C).", "Our DFT code, r²SCAN DFPT Γ-point phonons, permittivity and Born charges with their ground state (60 atoms, 12 k-points, further k-points of its own for the field's response): 6.8 min on 16 vCPUs (AMD EPYC).", "pydefect, finite-size charge corrections, 14 runs: 2 to 3 s each on 4 vCPUs, summing to 33 s.", "Its runs, timed or not, include those on the perfect crystal, and the semilocal search for the defect's structures."]}}